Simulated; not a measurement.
{"formula": "CsCeSiS4", "space_group": "Pnma", "property": "refractive index and optical absorption", "method": {"name": "r²SCAN+rVV10 by independent particles, moved to HSE06's gap, without excitons, local fields, phonons or spin–orbit coupling", "program": "dft", "known_error": "We have no test on magnets, and in our tests on 54 other crystals with direct gaps over 1.2 eV, it missed the refractive index measured below the gap by 3% on average."}, "notes": ["Spin–orbit coupling, which is left out, splits a partly filled f shell, and may change the gap and this spectrum markedly.", "The onsets share the error of HSE06's gap. We have no test on such magnets, and in our tests on 44 magnetic insulators of 3d metals HSE06 missed the measured gap by 0.7 eV on average.", "The remaining notes are on the crystal's structure and ground state.", "r²SCAN leaves the 4f electron of trivalent Ce at the Fermi level, which can make an insulator a metal. A partly filled 4f shell has several states in r²SCAN, and a calculation can end in one that is up to 0.1 eV per atom above the lowest.", "r²SCAN+rVV10 can choose the wrong magnetic order, or give one to a crystal that really has none."], "caution": "Some of these results are doubtful; see the notes after them.", "structure": {"cell": {"a": 17.785, "b": 6.665, "c": 6.46}, "sites": [["Cs", "4c", 0.217, 0.25, 0.0082], ["Ce", "4c", 0.4769, 0.25, 0.2118], ["Si", "4c", 0.4124, 0.25, 0.7152], ["S", "4c", 0.0283, 0.25, 0.8676], ["S", "4c", 0.3421, 0.25, 0.4539], ["S", "8d", 0.1056, 0.4988, 0.4114]], "relaxed_in": "r²SCAN+rVV10", "starting_structure": "a calculated one from the Materials Project"}, "values": {"refractive_index_at_long_wavelengths": 1.99, "electronic_permittivity": 3.97, "refractive_index_at_589_nm": 2.03, "refractive_index_at_589_nm_by_polarisation": {"along a": 2.0, "along b": 2.04, "along c": 2.06}, "birefringence_at_long_wavelengths": 0.047, "birefringence_at_589_nm": 0.055, "abbe_number": 33, "onset_of_direct_absorption_at_1_per_μm_eV": 3.44, "onset_above_band_gap_eV": 0.0, "onset_of_direct_absorption_at_10_per_μm_eV": 5.85, "direct_absorption_at_589_nm_per_μm": 0, "efficiency_of_an_ideal_solar_cell_0.5_μm_thick_by_direct_absorption_percent": 1.1}, "ground_state": {"method": "r²SCAN+rVV10", "program": "dft", "energy_above_hull_meV_per_atom": 0, "magnetic_order": "ferromagnetic", "kind_of_order_is_decided_in_this_method": false}, "notes_on_the_results": {"notes": ["Every transition is moved up by 2.59 eV, which makes the least direct gap 3.44 eV, as in HSE06. That is also its band gap.", "The transition across r²SCAN+rVV10's least direct gap, at Γ, is weak: its Kane energy 2|p|²/m is 0.01 eV, as a mean over polarisations (0.00 along a, 0.04 along b and 0.00 along c). Several states lie at each end, and the Kane energy is summed over those at one end. The first transition at that point whose mean Kane energy is 1 eV or more lies 2.42 eV higher.", "Some polarisation reaches 1 per μm at 3.44 eV, but from 3.79 to 4.15 eV none does, and only at 5.33 eV do they all. By axis, it is first reached at 5.33 eV along a, 3.44 eV along b and 3.47 eV along c. In between, the strongest absorption falls back to 0.00 per μm, at 3.96 eV.", "The shift exceeds the gap that it corrects, so the strength of the absorption near the edge is uncertain. Where that absorption is strong, the index is uncertain too, even at long wavelengths. In a magnet one shift for all transitions is crude, and those within an ion's own shell, which colour many such crystals, are missing. r²SCAN+rVV10 misplaces the f levels of Ce, so the transitions from or to them are unreliable.", "A weaker band lies below the main absorption, and the onset at 1 per μm may be either's.", "The remaining notes are on the crystal's structure and ground state.", "The magnetic order is undecided, since the lowest states are too close to rank with confidence.", "Beside the open 4f shell of trivalent Ce, the gap in r²SCAN+rVV10 usually opens at the 4f levels, and one of this size was typically a third of HSE06's in our tests."]}, "run_times": {"this_property": ["HSE06 single point with band energies (28 atoms, 12 k-points, bands at 6 k-points, spin-polarised): 8.8 min on 32 vCPUs (AMD EPYC).", "r²SCAN+rVV10 single point with independent-particle optics, 2 runs (28 atoms, 60 k-points, spin-polarised): 1.8 min (1 k-point for the optics, 91 empty bands) and 47 min (184 empty bands) on 16 vCPUs (AMD EPYC).", "Together these used 18 vCPU-hours."]}}